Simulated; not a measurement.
{"formula": "Pb3Ga3Ge2SbO14", "space_group": "P321", "property": "Seebeck coefficient against doping and temperature", "of": {"carriers": "holes"}, "method": {"name": "Boltzmann equation at a constant relaxation time, on r²SCAN's bands with spin–orbit coupling", "program": "The DFT code and BoltzTraP2 26.3.1", "known_error": "In our only tests with gaps over 1 eV in r²SCAN, on three oxides and TiCoSb, whose gaps reach 2.2 eV, it fell short of all 14 measured coefficients, typically by a third."}, "notes": ["BoltzTraP2 interpolated the bands from 54 k-points that symmetry leaves distinct, and misses further points near the edges by about 1 meV.", "Each mass is that of one parabolic band with as many holes and the same conductivity or Seebeck coefficient.", "The values without an axis are for grains of all orientations side by side.", "While one sign of carrier conducts, the coefficient depends on how the relaxation time changes with energy, and not on its length. The second set of values has scattering in proportion to the density of states, which in doped crystals missed measurements by more, nearly always falling short, and sometimes had the wrong sign.", "The highest power factor is sought among the dopings of 10¹⁷ to 10²¹ per cm³ that give the coefficient the carriers' own sign, and leave the Fermi level within 0.5 eV of the gap.", "Doping only moves the Fermi level in the static crystal's bands, which is crude at 10²¹ per cm³. Phonon drag and polarons are left out, and whether the crystal can be so doped or so heated isn't calculated.", "The remaining notes are on the crystal's structure and ground state.", "The gap in r²SCAN is typically 20 to 30% too narrow, by our tests.", "With spin–orbit coupling a gap in r²SCAN is usually too narrow, so it needn't be nearer the real one than the gap without."], "values": {"net_doping_per_cm3": [1e+18, 1e+19, 1e+20, 1e+21], "seebeck_coefficient_microvolt_per_K": {"300 K": [615, 417, 225, 65], "600 K": [699, 500, 303, 115], "900 K": [743, 545, 347, 153]}, "seebeck_coefficient_with_scattering_by_density_of_states_microvolt_per_K": {"300 K": [542, 345, 160, 8], "600 K": [642, 444, 247, 66], "900 K": [699, 501, 303, 114]}, "seebeck_coefficient_by_axis_microvolt_per_K": {"a": {"300 K": [616, 418, 227, 64], "600 K": [698, 500, 303, 114], "900 K": [744, 546, 348, 155]}, "c": {"300 K": [611, 414, 221, 68], "600 K": [699, 501, 304, 119], "900 K": [741, 542, 344, 149]}}, "conductivity_over_relaxation_time_1e18_per_ohm_m_s": {"300 K": [0.013, 0.13, 1.2, 7.9], "600 K": [0.0074, 0.074, 0.71, 5.2], "900 K": [0.0047, 0.047, 0.45, 3.6]}, "conductivity_over_relaxation_time_by_axis_1e18_per_ohm_m_s": {"a": {"300 K": [0.014, 0.14, 1.3, 8.8], "600 K": [0.0081, 0.08, 0.78, 5.6], "900 K": [0.0051, 0.051, 0.49, 4.0]}, "c": {"300 K": [0.011, 0.11, 1.0, 6.2], "600 K": [0.0061, 0.061, 0.59, 4.3], "900 K": [0.0038, 0.038, 0.37, 3.0]}}, "fermi_level_below_the_valence_band_top_eV": {"300 K": [-0.12, -0.06, 0.01, 0.1], "600 K": [-0.31, -0.2, -0.07, 0.07], "900 K": [-0.54, -0.36, -0.18, 0.02]}, "conductivity_mass_in_electron_masses": {"300 K": [2.2, 2.2, 2.3, 3.6], "600 K": [3.8, 3.8, 4.0, 5.5], "900 K": [6.0, 6.1, 6.2, 7.8]}, "seebeck_mass_in_electron_masses": {"300 K": [2.6, 2.6, 2.6, 2.2], "600 K": [2.5, 2.4, 2.4, 2.1], "900 K": [2.3, 2.3, 2.3, 2.1]}, "highest_power_factor_over_relaxation_time_1e10_W_per_m_K2_s": {"300 K": 6.9, "600 K": 9.0, "900 K": 9.2}, "doping_at_that_power_factor_per_cm3": {"300 K": 2e+20, "600 K": 4e+20, "900 K": 6e+20}, "seebeck_coefficient_at_that_power_factor_microvolt_per_K": {"300 K": 166, "600 K": 192, "900 K": 198}, "gap_of_these_bands_eV": 2.86}, "structure": {"cell": {"a": 8.465, "c": 5.126}, "sites": [["Pb", "3e", 0.4207, 0, 0], ["Ga", "3f", 0.7523, 0, 0.5], ["Ge", "2d", "1/3", "2/3", 0.4758], ["Sb", "1a", 0, 0, 0], ["O", "2d", "1/3", "2/3", 0.8114], ["O", "6g", 0.0903, 0.2164, 0.7692], ["O", "6g", 0.1655, 0.7041, 0.3308]], "relaxed_in": "r²SCAN", "starting_structure": "a calculated one from the Materials Cloud three-dimensional crystals database, as copied in the data set Massive Atomic Diversity"}, "ground_state": {"method": "r²SCAN", "program": "dft", "energy_above_hull_meV_per_atom": 0, "magnetic_order": "none"}, "notes_on_the_results": {"notes": ["The bands have a gap of 2.86 eV, against a gap of 3.09 eV without spin–orbit coupling.", "Within 0.3 eV of their top, the valence bands have maxima at a point near k = (0, 0, 0.19) (2 valleys), at Γ (one valley, in one spin–orbit branch, 0.11 eV lower) and at A (one valley, in one spin–orbit branch, 0.22 eV lower). Here k is in the reciprocal axes of the conventional cell. Valleys with a barrier of under 15 meV between them count as one. Where the coupling parts the spins, a valley that is named for a point may lie beside it."]}, "run_times": {"this_property": ["r²SCAN+SOC single point with band energies, 2 runs (23 atoms, 36 k-points): 25 s (bands at 27 k-points) and 37 s (bands at 59 k-points) on 16 vCPUs (AMD EPYC).", "BoltzTraP2, band interpolation and Boltzmann transport (23 atoms, 18 bands, 54 irreducible k-points): 5 s on 4 vCPUs (Intel Xeon).", "BoltzTraP2, band interpolation and search for valleys (23 atoms, 18 bands, 54 irreducible k-points): 2 s on 4 vCPUs (Intel Xeon).", "Together these used 17 vCPU-minutes."]}}